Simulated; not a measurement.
{"formula": "NiAlON", "space_group": "P4/nmm", "property": "relaxed structure and formation energy", "method": {"name": "r²SCAN", "program": "dft", "known_error": "On compounds other than oxides and halides in our tests, it missed measured formation enthalpies by 0.06 eV per atom and volumes by 1.6% on average. Its competing phases and elements may have used one too. Put on one zero, their energies agreed within 0.13 meV per atom in nine of ten, but about one magnetic run in fifty ended in another state."}, "notes": ["A learned potential took the relaxation's first steps, and DFT finished it. No distortion of lower symmetry was looked for, except any that an order of spins or orbitals brings, so the crystal may be unstable against one.", "The hull is built from a list of measured and predicted phases of these elements, in the same method. Most of those were relaxed by a learned potential and then loosely by DFT, which in a few left the potential's cell as it was.", "In our tests the cohesive energies of 22 transition metals missed by 0.4 eV per atom on average, and a compound carries its elements' errors in proportion.", "Our list of phases has no other structure of this formula, so none was compared."], "caution": "Some of these results are doubtful; see the notes after them.", "values": {"formation_energy_eV_per_atom": -1.321, "energy_above_hull_meV_per_atom": 332, "cohesive_energy_eV_per_atom": 5.29, "band_gap_eV": 0.0, "states_at_fermi_level_per_eV_per_atom": 0.15, "unenhanced_sommerfeld_coefficient_mJ_per_K2_per_mol_of_atoms": 0.35, "density_g_per_cm3": 4.72, "volume_Å3_per_atom": 10.18, "magnetic_order": "none", "dimensions_of_bonding": 3, "is_polar": false, "nearest_neighbours_Å": {"Al–N": 1.84, "Ni–N": 1.9, "Al–O": 1.96}, "neighbours": {"Ni": "4 N at 1.90 Å [NiN₄, with angles of 94 and 149°]", "Al": "1 N at 1.84 Å and 4 O at 1.96 Å [AlNO₄ square pyramid]", "O": "4 Al at 1.96 Å", "N": "1 Al at 1.84 Å and 4 Ni at 1.90 Å"}, "shortest_distances_of_other_pairs_Å": {"Ni–Ni": 2.59, "Al–Al": 2.94, "Ni–Al": 2.97}, "lowest_mixture_of_other_formulas": [{"formula": "Al2O3", "space_group": "R-3c", "share_of_atoms": 0.417, "formation_energy_eV_per_atom": -3.308, "structure_is_from": "the Materials Project"}, {"formula": "Ni", "share_of_atoms": 0.25}, {"formula": "N2", "space_group": "Pa-3", "share_of_atoms": 0.167, "formation_energy_eV_per_atom": -0.016, "structure_is_from": "the Materials Project"}, {"formula": "AlN", "space_group": "P6_3mc", "share_of_atoms": 0.167, "formation_energy_eV_per_atom": -1.631, "structure_is_from": "the Materials Project"}], "energy_above_that_mixture_meV_per_atom": 332}, "structure": {"origin_choice": 2, "cell": {"a": 3.656, "c": 6.091}, "sites": [["Ni", "2a", 0.75, 0.25, 0], ["Al", "2c", 0.25, 0.25, 0.3844], ["O", "2b", 0.75, 0.25, 0.5], ["N", "2c", 0.25, 0.25, 0.083]], "relaxed_in": "r²SCAN", "before_relaxation": {"source": "a calculated one from the Open Quantum Materials Database", "space_group": "P4/nmm", "origin_choice": 2, "cell": {"a": 3.657, "c": 5.927}, "sites": [["Ni", "2a", 0.75, 0.25, 0], ["Al", "2c", 0.25, 0.25, 0.3808], ["O", "2b", 0.75, 0.25, 0.5], ["N", "2c", 0.25, 0.25, 0.0703]]}}, "notes_on_the_results": {"notes": ["The states at the Fermi level are averaged over about 0.1 eV. Its bands overlap so little that this average may be what gives it most of them, so they and the Sommerfeld coefficient are only rough.", "Through its 4 N, Ni shares edges with 4 Ni, and corners with 4 Ni (Ni–N–Ni 149°) and 4 Al. Through its 4 O and 1 N, Al shares edges with 4 Al, and corners with 4 Ni and 4 Al (Al–O–Al 138°).", "The formation energy is relative to ferromagnetic fcc Ni, fcc Al, O₂ molecules and N₂ molecules.", "No lower state came from starting with parallel or opposed spins.", "It has no gap, as the valence and conduction bands overlap, by at least 0.12 eV.", "Its bands, in r²SCAN, touch or overlap only slightly, and that functional can close a real gap."]}, "run_times": {"relaxation_and_ground_state": ["The learned potential PET-OMat, first guess at the structure, which DFT may not use (8 atoms): 11 s on 4 vCPUs (AMD EPYC).", "r²SCAN single point, 8 runs: from 8 s (8 atoms, 108 k-points, spin-polarised) to 17 s (16 atoms, 256 k-points, spin-polarised, light settings) on 4 vCPUs (AMD EPYC), summing to 94 s.", "r²SCAN single point, 2 runs (16 atoms, 256 k-points, spin-polarised, light settings): 8 s each on 16 vCPUs (AMD EPYC).", "r²SCAN relaxation (8 atoms, 490 k-points, 6 steps): 14 s on 4 vCPUs (AMD EPYC).", "r²SCAN single point with band energies, 2 runs (8 atoms, 512 k-points): 9 s (bands at 21 k-points) and 16 s (bands at 260 k-points) on 4 vCPUs (AMD EPYC).", "r²SCAN single point with band energies (8 atoms, 512 k-points, bands at 798 k-points): 9 s on 16 vCPUs (AMD EPYC).", "Together these used 16 vCPU-minutes."]}}